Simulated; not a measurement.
{"formula": "La4Ag", "space_group": "I4/mmm", "property": "optical response and colour of a metal", "method": {"name": "r²SCAN", "program": "dft", "known_error": "In our tests on 21 metals, its reflectance near 633 nm missed the measured one by 4 percentage points in the median, but by 19 to 28 in copper, TiN and AuAl₂, and in an earlier test by 38 in VN."}, "notes": ["The spectrum is that of independent particles, without local fields or spin–orbit coupling. The free electrons' damping isn't calculated, but taken as 0.1 eV. The transitions between bands are smeared by 0.1 eV, and their lifetimes, which would smooth peaks and dips, are left out.", "A reflectance is a flat surface's at normal incidence, and the colour is that of its mirror reflection in daylight. They and ε are means over polarisations. The film is free-standing and has that mean ε, and the sunlight is AM1.5G. The sphere is far smaller than the wavelength, and a value for a range is a mean over photon energy. The dip is the lowest clear local minimum from 390 to 750 nm, and its place is only rough.", "r²SCAN puts the filled d bands of Ag too high, so any transitions from them begin too low, in a true metal by some tenths of an eV. These are the figures of the magnetic order that is given, and can change much with that order. The plasma energy and colour can be far off if the moments are false. r²SCAN misplaces the f levels of La, so the transitions from or to them are unreliable.", "The lowest plasmon is taken as the first energy at which ε₁ rises through zero with an ε₂ under 2, or under 5 if that zero is sharp. The strongest peak of energy loss can lie far higher. Over 8 eV ε₁ often grazes zero, so the plasmon can be many eV wide, and another zero could have counted. Its energy hasn't been tested against measurement.", "The remaining notes are on the crystal's structure and ground state.", "r²SCAN can give a metal moments that are too large, or that the real one lacks, and can choose the wrong order."], "values": {"unscreened_plasma_energy_of_free_electrons_eV": 3.27, "least_unscreened_plasma_energy_over_polarisations_eV": 1.87, "polarisation_of_plasmon_and_onset": "across c", "lowest_plasmon_eV": 9.39, "interband_onset_eV": null, "reflectance_percent": {"450 nm": 65, "550 nm": 60, "633 nm": 60, "650 nm": 61}, "permittivity_at_633_nm": {"ε1": -6.1, "ε2": 21}, "dip_in_reflectance": {"wavelength_nm": 630, "reflectance_percent": 60}, "interband_ε2": {"0.5 eV": 45, "0.75 eV": 38, "1 eV": 39, "1.25 eV": 41, "1.5 eV": 34, "2 eV": 21, "3 eV": 8.4, "5 eV": 3.6}, "plasmonic_quality_−ε1/ε2_at_633_nm": 0.29, "colour_CIELAB": {"L*": 82, "a*": 1, "b*": -3, "C*": 3}, "sunlight_absorbed_by_an_opaque_piece_percent": 37, "daylight_through_a_10_nm_film_percent": 23, "width_of_hyperbolic_range_eV": 0.0, "absorption_of_a_small_sphere_in_water_um2_per_um3": {"400 to 700 nm": 17, "700 to 1350 nm": 4.1}, "mean_interband_ε2_from_800_to_2500_nm": 39}, "structure": {"cell": {"a": 3.82, "c": 23.528}, "sites": [["La", "4e", 0, 0, 0.1947], ["La", "4e", 0, 0, 0.419], ["Ag", "2a", 0, 0, 0]], "relaxed_in": "r²SCAN", "starting_structure": "a calculated one from the Alexandria database"}, "ground_state": {"method": "r²SCAN", "program": "dft", "energy_above_hull_meV_per_atom": 0, "magnetic_order": "ferromagnetic"}, "notes_on_the_results": {"notes": ["The free electrons' plasma energy is 3.27 eV (3.8 across c and 1.9 along c). The plasmon is given for light polarised across c, where the crystal conducts best. That polarisation's ε₁ first rises through zero at 0.69 eV, but with an ε₂ of 39 that is too damped to count as a plasmon. The lowest zero that is sharp, or has little loss, is the plasmon at 9.39 eV.", "Up to 8 eV, the mean ε₂ of the transitions between bands has a local peak of 3.1 at 6.8 eV. For light polarised across c, the ε₂ of the transitions between bands is already over 1 at 0.3 eV, the lowest energy that is looked at, so no onset is given. A clear window, in which it stays under 1 just above the plasmon, is looked for only where the plasmon lies under 5 eV.", "At 633 nm, depending on the polarisation, it reflects 58% across c and 64% along c, a contrast of 6 points.", "The absorption of a small sphere of it in water has no strong, clear peak between 0.5 and 5 eV, but rises to 133 μm² per μm³ by 5 eV. The sphere's plasmon needs ε₁ near −3.5 and a small ε₂.", "From 0.3 eV, the lowest energy that is looked at, to 0.69 eV, ε₁ is negative for one polarisation and positive for another, and that is the widest of several such stretches. But to count as hyperbolic it has to be larger in size than ε₂ in both, and no such range is 0.05 eV wide. Within that stretch it comes nearest at 0.30 eV, where ε is −95 + 91i across c and 30 + 97i along c."]}, "run_times": {"this_property": ["r²SCAN single point with independent-particle optics (5 atoms, 675 k-points, 129 bands, k·p interpolation between the k-points, spin-polarised): 3.2 min on 4 vCPUs (AMD EPYC)."]}}